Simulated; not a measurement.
{"series": "Loss of a proton from Cr(III) with 1 × oxalate, at a net charge of q", "what_changes": "the net charge q, by protons", "about": "These values are gathered from the members' own records, and the series may have further members that aren't given here. A pair of members is compared in the methods that have both. The methods disagree on it if two put it in opposite orders, each by more than any stated margin, and it's otherwise too close to tell if one is within that margin. Signs are counted likewise. A percentage is null where the mean size is within the margin. Agreement between methods doesn't show that they're right.", "quantities": [{"quantity": "pKa, with 12 outer waters", "methods_and_checks": ["Single points in def2-TZVPD and SMD water, with any CCSD(T) in a local approximation (DLPNO) and near its basis limit, on B3LYP-D4's structures and vibrations of the lowest forms that a learned potential proposed, at 25 °C. Any CCSD(T) has ωB97M-V's outer waters. All methods share their arrangements, which scatter by about 6 kJ/mol a solute, so small differences between members may be chance. Against 183 pKa values of complexes and oxoacids that were measured, or follow from measured constants, ωB97M-V's values with 12 outer waters were 1.6 powers of ten off on average (26% of their mean size), with a mean error of −0.3. The other methods' average misses were: PBE0-D3(BJ) 2.2, r²SCAN-D4 2.6, CCSD(T) 2.1 (on 81). Between like-charged cases that differ only in the ion or the ligand, the 1548 changes were off by 55% of their measured mean size, and 90% of the 1221 of a power of ten or more had the right sign. Within one oxidation state, the 563 changes were off by 80% of their measured mean size, and 85% of the 362 of a power of ten or more had the right sign. The check of ωB97M-V, whose marks were 2 powers of ten, 50% and 85%, was missed. "], "members": [{"member": "q = +2", "note": "[Cr(C₂HO₄)(H₂O)₄]²⁺ ⇌ [Cr(C₂O₄)(H₂O)₄]⁺ + H⁺.", "ωB97M-V": -6.6, "PBE0-D3(BJ)": -6.8, "r²SCAN-D4": -6.7}, {"member": "q = +1", "note": "[Cr(C₂O₄)(H₂O)₄]⁺ ⇌ [Cr(C₂O₄)(OH)(H₂O)₃] + H⁺.", "ωB97M-V": 4.1, "PBE0-D3(BJ)": 3.8, "r²SCAN-D4": 2.8}], "agreement": {"margin": 0.5, "all methods": {"on_each_member's_sign": {"agree": 2, "disagree": 0}, "on_each_pair's_order": {"agree": 1, "disagree": 0}}, "PBE0-D3(BJ) against ωB97M-V": {"on_each_member's_sign": {"agree": 2, "disagree": 0}, "on_each_pair's_order": {"agree": 1, "disagree": 0}, "mean_difference": -0.25, "mean_absolute_difference_as_percent_of_the_mean_size": 4.7, "mean_absolute_difference_in_changes_between_members_as_percent_of_their_mean_size": 0.9}, "r²SCAN-D4 against ωB97M-V": {"on_each_member's_sign": {"agree": 2, "disagree": 0}, "on_each_pair's_order": {"agree": 1, "disagree": 0}, "mean_difference": -0.7, "mean_absolute_difference_as_percent_of_the_mean_size": 13.1, "mean_absolute_difference_in_changes_between_members_as_percent_of_their_mean_size": 11.2}}}, {"quantity": "pKa, with no outer waters", "methods_and_checks": ["Single points in def2-TZVPD and SMD water, with any CCSD(T) in a local approximation (DLPNO) and near its basis limit, on B3LYP-D4's structures and vibrations of the lowest forms that a learned potential proposed, at 25 °C. Each species' form was chosen by ωB97M-V, allowing for outer waters, and so needn't be its lowest without them, or in another method. Against 184 pKa values of complexes and oxoacids that were measured, or follow from measured constants, ωB97M-V's values with no outer waters were 3.7 powers of ten off on average (61% of their mean size), with a mean error of −1.6. The other methods' average misses were: PBE0-D3(BJ) 3.7, r²SCAN-D4 3.6, LC-ωPBE-D3(BJ) 3.8, CCSD(T) 4.3 (on 98). Between like-charged cases that differ only in the ion or the ligand, the 1583 changes were off by 91% of their measured mean size, and 87% of the 1256 of a power of ten or more had the right sign. Within one oxidation state, the 564 changes were off by 118% of their measured mean size, and 85% of the 363 of a power of ten or more had the right sign. The check of ωB97M-V, whose marks were 2 powers of ten, 50% and 85%, was missed. "], "members": [{"member": "q = +2", "note": "[Cr(C₂HO₄)(H₂O)₄]²⁺ ⇌ [Cr(C₂O₄)(H₂O)₄]⁺ + H⁺.", "ωB97M-V": -11.0, "PBE0-D3(BJ)": -8.7, "r²SCAN-D4": -9.9, "LC-ωPBE-D3(BJ)": -8.6}, {"member": "q = +1", "note": "[Cr(C₂O₄)(H₂O)₄]⁺ ⇌ [Cr(C₂O₄)(OH)(H₂O)₃] + H⁺.", "ωB97M-V": -0.8, "PBE0-D3(BJ)": 1.8, "r²SCAN-D4": 0.2, "LC-ωPBE-D3(BJ)": 1.9}], "agreement": {"margin": 0.5, "all methods": {"on_each_member's_sign": {"agree": 1, "disagree": 1}, "on_each_pair's_order": {"agree": 1, "disagree": 0}}, "PBE0-D3(BJ) against ωB97M-V": {"on_each_member's_sign": {"agree": 1, "disagree": 1}, "on_each_pair's_order": {"agree": 1, "disagree": 0}, "mean_difference": 2.45, "mean_absolute_difference_as_percent_of_the_mean_size": 41.5, "mean_absolute_difference_in_changes_between_members_as_percent_of_their_mean_size": 2.9}, "r²SCAN-D4 against ωB97M-V": {"on_each_member's_sign": {"agree": 1, "disagree": 0, "too_close_to_tell": 1}, "on_each_pair's_order": {"agree": 1, "disagree": 0}, "mean_difference": 1.05, "mean_absolute_difference_as_percent_of_the_mean_size": 17.8, "mean_absolute_difference_in_changes_between_members_as_percent_of_their_mean_size": 1.0}, "LC-ωPBE-D3(BJ) against ωB97M-V": {"on_each_member's_sign": {"agree": 1, "disagree": 1}, "on_each_pair's_order": {"agree": 1, "disagree": 0}, "mean_difference": 2.55, "mean_absolute_difference_as_percent_of_the_mean_size": 43.2, "mean_absolute_difference_in_changes_between_members_as_percent_of_their_mean_size": 2.9}}}]}